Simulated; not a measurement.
{"formula": "LiCdIn2Cl5", "space_group": "Cmc2_1", "property": "relaxed structure and formation energy", "method": {"name": "r²SCAN+rVV10", "program": "dft"}, "notes": ["A learned potential took the relaxation's first steps, and DFT finished it. No distortion of lower symmetry was looked for, except any that an order of spins or orbitals brings, so the crystal may be unstable against one.", "The hull is built from a list of measured and predicted phases of these elements, in the same method. Most of those were relaxed by a learned potential and then loosely by DFT, which in a few left the potential's cell as it was.", "A label such as In1 counts that element's sites, in the structure's order.", "The formation energy is relative to bcc Li, hcp Cd, fcc In and Cl₂ molecules.", "Our list of phases has no other structure of this formula, so none was compared.", "The gap of a halide in r²SCAN+rVV10 is typically 25 to 35% too narrow, by our tests."], "values": {"formation_energy_eV_per_atom": -1.371, "energy_above_hull_meV_per_atom": 32, "cohesive_energy_eV_per_atom": 3.02, "band_gap_eV": 2.27, "gap_is_direct": false, "least_direct_gap_eV": 2.36, "density_g_per_cm3": 3.79, "volume_Å3_per_atom": 25.64, "magnetic_order": "none", "dimensions_of_bonding": 3, "is_polar": true, "nearest_neighbours_Å": {"Li–Cl": 2.31, "Cd–Cl": 2.61, "In–Cl": 2.99}, "neighbours": {"Li": "4 Cl (1 at 2.31, 2 at 2.35 and 1 at 2.46 Å) [LiCl₄, with angles of 98, 99, 114 and 120°]", "Cd": "6 Cl at 2.61 to 2.71 Å [CdCl₆ octahedron, angles 84 to 97°]", "In1": "7 Cl at 2.99 to 3.36 Å [1 more Cl at 3.99 Å]", "In2": "6 Cl at 3.11 to 3.28 Å [2 more Cl at 3.74 Å]", "Cl1": "1 Li at 2.31 Å and 4 In (2 at 2.99 and 2 at 3.11 Å)", "Cl2": "1 Cd at 2.61 Å and 4 In (2 at 3.15 and 2 at 3.18 Å)", "Cl3": "1 Li at 2.46 Å, 2 Cd at 2.67 Å and 1 In at 3.36 Å", "Cl4": "2 Cd at 2.63 Å (97° apart) and 3 In (2 at 3.27 and 1 at 3.28 Å)", "Cl5": "2 Li at 2.35 Å (114° apart), 1 Cd at 2.71 Å and 1 In at 3.23 Å"}, "shortest_distances_of_other_pairs_Å": {"Li–Cd": 3.52, "Li–Li": 3.93, "Cd–Cd": 3.93, "In–In": 3.93}, "lowest_mixture_of_other_formulas": [{"formula": "CdInCl3", "space_group": "Pnma", "share_of_atoms": 0.556, "formation_energy_eV_per_atom": -1.271, "structure_is_by_analogy": true}, {"formula": "LiCl", "space_group": "Fm-3m", "share_of_atoms": 0.222, "formation_energy_eV_per_atom": -2.126, "structure_is_from": "the Materials Project"}, {"formula": "In7Cl9", "space_group": "Pa-3", "share_of_atoms": 0.198, "formation_energy_eV_per_atom": -1.137, "structure_is_from": "the Materials Project"}, {"formula": "In", "share_of_atoms": 0.025}], "energy_above_that_mixture_meV_per_atom": 32}, "structure": {"cell": {"a": 3.932, "b": 17.553, "c": 13.373}, "sites": [["Li", "4a", 0, 0.0487, 0], ["Cd", "4a", 0, 0.2957, 0.4217], ["In", "4a", 0, 0.3662, 0.1264], ["In", "4a", 0, 0.3988, 0.7664], ["Cl", "4a", 0, 0.0078, 0.6562], ["Cl", "4a", 0, 0.1474, 0.4399], ["Cl", "4a", 0, 0.1827, 0.0537], ["Cl", "4a", 0, 0.2132, 0.7919], ["Cl", "4a", 0, 0.4496, 0.4038]], "relaxed_in": "r²SCAN+rVV10", "before_relaxation": {"source": "a calculated one from the Alexandria database", "space_group": "Cmc2_1", "cell": {"a": 4.019, "b": 17.959, "c": 13.883}, "sites": [["Li", "4a", 0, 0.0579, 0], ["Cd", "4a", 0, 0.2927, 0.413], ["In", "4a", 0, 0.369, 0.1209], ["In", "4a", 0, 0.4047, 0.7727], ["Cl", "4a", 0, 0.0031, 0.6494], ["Cl", "4a", 0, 0.1468, 0.438], ["Cl", "4a", 0, 0.1894, 0.0422], ["Cl", "4a", 0, 0.2165, 0.7861], ["Cl", "4a", 0, 0.4445, 0.4061]]}}, "notes_on_the_results": {"notes": ["Through its 4 Cl, Li shares edges with 2 Cd, and corners with 2 Li (Li–Cl–Li 114°) and 7 In. Through its 6 Cl, Cd shares edges with 2 Li, 2 Cd and 5 In, and corners with 3 In. Through its 7 Cl, In1 shares faces with 2 In, edges with 3 Cd and 2 In, and corners with 3 Li, 2 Cd and 6 In. Through its 6 Cl, In2 shares edges with 2 Cd and 4 In, and corners with 4 Li, 1 Cd and 6 In (In–Cl–In 111 to 161°).", "No moments survive from a start with parallel spins.", "The band gap is indirect, from Γ to a point near k = (0.49, 0, 0). The least direct gap lies at Γ. Here k is in the reciprocal axes of the conventional cell."], "on_the_method": {"known_error": "On compounds with a large volume per atom in our tests, it missed measured formation enthalpies by 0.06 eV per atom and volumes by 1.7% on average. Its competing phases and elements may have used any of our builds. Put on one zero, their energies agreed within 0.13 meV per atom in nine of ten, but about one magnetic run in fifty ended in another state."}}, "run_times": {"relaxation_and_ground_state": ["The learned potential PET-MAD, first guess at the structure, which DFT may not use (18 atoms): 13 s on 4 vCPUs (AMD EPYC).", "r²SCAN+rVV10 single point (18 atoms, 20 k-points, spin-polarised): 29 s on 4 vCPUs (Intel Xeon).", "r²SCAN+rVV10 relaxation, 2 runs (18 atoms): 23 s (120 k-points, 2 steps) and 32 s (20 k-points, 11 steps) on 16 vCPUs (Intel Xeon).", "r²SCAN+rVV10 single point with band energies, 2 runs (18 atoms, 20 k-points): 18 s (bands at 25 k-points) and 22 s (bands at 53 k-points) on 16 vCPUs (Intel Xeon).", "Together these used 28 vCPU-minutes."]}}